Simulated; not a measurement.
{"formula": "TlGa2F9", "space_group": "P321", "property": "refractive index and optical absorption", "method": {"name": "r²SCAN by independent particles, moved to HSE06's gap, without excitons, local fields, phonons or spin–orbit coupling", "program": "dft", "known_error": "In our tests on 54 crystals with direct gaps over 1.2 eV, it missed the refractive index measured below the gap by 3% on average, while Abbe numbers were about a quarter too high, and absorption near the edge was often only half the measured."}, "notes": ["If p, d or f levels of Tl form a band edge, spin–orbit coupling mixes them, which can brighten a weak or forbidden transition, though not one that parity forbids, and can shrink the spread between polarisations.", "The onsets rest on HSE06's gap, which is too narrow in such halides, and leave out excitons, which lower a real edge and so take back part of that error. In our tests on five, that gap lay from 1.5 eV under the measured edge of absorption to 0.3 above it.", "The remaining notes are on the crystal's structure and ground state.", "The gap of a halide in r²SCAN is typically 25 to 35% too narrow, by our tests."], "values": {"refractive_index_at_long_wavelengths": 1.53, "electronic_permittivity": 2.35, "refractive_index_at_589_nm": 1.55, "refractive_index_at_589_nm_by_polarisation": {"across c": 1.54, "along c": 1.57}, "birefringence_at_long_wavelengths": 0.024, "birefringence_at_589_nm": 0.025, "abbe_number": 51, "onset_of_direct_absorption_at_1_per_μm_eV": 5.47, "onset_above_band_gap_eV": 0.15, "onset_of_direct_absorption_at_10_per_μm_eV": 5.89, "direct_absorption_at_589_nm_per_μm": 0, "efficiency_of_an_ideal_solar_cell_0.5_μm_thick_by_direct_absorption_percent": 0.0}, "structure": {"cell": {"a": 4.96, "c": 7.144}, "sites": [["Tl", "1a", 0, 0, 0], ["Ga", "2d", "1/3", "2/3", 0.35], ["F", "3f", 0.6265, 0, 0.5], ["F", "6g", 0.0343, 0.3533, 0.1928]], "relaxed_in": "r²SCAN", "starting_structure": "a calculated one, made by putting other elements into a structure from the Materials Project or the Crystallography Open Database and relaxing it with the learned potential PET-OMat"}, "ground_state": {"method": "r²SCAN", "program": "dft", "energy_above_hull_meV_per_atom": 25, "magnetic_order": "none"}, "notes_on_the_results": {"notes": ["Every transition is moved up by 1.45 eV, which makes the least direct gap 5.44 eV, as in HSE06. The band gap in HSE06 is 5.32 eV, and without phonons nothing is absorbed between the two.", "The transition across r²SCAN's least direct gap, at Γ, is weak: its Kane energy 2|p|²/m is 0.94 eV, as a mean over polarisations (1.4 across c and 0.00 along c). That is summed over the 4 transitions within about 0.03 eV of the lowest. The first transition at that point whose mean Kane energy is 1 eV or more lies 0.23 eV higher.", "Some polarisation reaches 1 per μm at 5.45 eV, and at 5.73 eV all of them do, a spread of 0.28 eV. By axis, it is first reached at 5.45 eV across c and 5.73 eV along c.", "Up to 12 eV, the mean ε₂, smoothed by 0.1 eV, has 6 peaks, of which the lowest in energy and the most prominent are 1.5 at 6.8 eV, 0.76 at 8.2 eV, 0.91 at 9.1 eV and 1.0 at 10.6 eV."]}, "run_times": {"this_property": ["HSE06 single point with band energies (12 atoms, 36 k-points, bands at 3 k-points): 15 s on 16 vCPUs (Intel Xeon).", "r²SCAN single point with independent-particle optics (12 atoms, 144 k-points, 86 bands, k·p interpolation between the k-points): 27 s on 4 vCPUs (Intel Xeon).", "r²SCAN single point with independent-particle optics (12 atoms, 144 k-points, 1 k-point for the optics, 21 empty bands): 16 s on 4 vCPUs (Intel Xeon).", "Together these used 6.9 vCPU-minutes."]}}